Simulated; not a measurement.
{"formula": "Cr", "space_group": "Im-3m", "property": "plasma frequency and Fermi velocity", "method": {"name": "r²SCAN", "program": "The DFT code and BoltzTraP2 26.3.1", "known_error": "In our tests on 28 metals, its plasma frequencies missed the measured ones by 13% in the median and were mostly too high, most of all in the magnets Fe and FeSn, at 1.7 and 2.6 times the measured."}, "notes": ["BoltzTraP2 interpolated the bands from 280 irreducible k-points. The sums over the Fermi surface are at 300 K, without spin–orbit coupling. The plasma frequency is Drude's, unscreened. All electrons are taken to have one mean free path λ, which isn't calculated. Correlations that make electrons heavier are left out.", "These are the figures of the magnetic order that is given, and can change much with that order.", "The remaining notes are on the crystal's structure and ground state.", "r²SCAN can give a metal moments that are too large, or that the real one lacks, and can choose the wrong order.", "r²SCAN's large moments on Cr made several metals' volumes over 5% too large in our tests."], "caution": "The crystal's structure or ground state is in some doubt; see the notes after the results.", "values": {"plasma_frequency_eV": 1.98, "rms_fermi_velocity_1e5_m_per_s": 4.31, "resistivity_times_mean_free_path_1e-16_ohm_m2": 57.3}, "structure": {"cell": {"a": 2.961}, "sites": [["Cr", "2a", 0, 0, 0]], "relaxed_in": "r²SCAN", "starting_structure": "a calculated one from the Open Quantum Materials Database"}, "ground_state": {"method": "r²SCAN", "program": "dft", "energy_above_hull_meV_per_atom": 0, "magnetic_order": "antiferromagnetic"}, "notes_on_the_results": {"notes": ["On their own k-mesh, these sums have 0.11 states per eV and atom at the Fermi level.", "The remaining notes are on the crystal's structure and ground state.", "The crystal's relaxation began in space group R-3m with 1 atom in the primitive cell, and ended within 0.03 Å of the higher symmetry of space group Im-3m.", "Learned potentials relaxed some other structures of this formula and put them higher, and DFT didn't calculate them, so one may still be lower."]}, "run_times": {"this_property": ["r²SCAN single point with band energies, 3 runs (2 atoms, 8,788 k-points, spin-polarised): from 12 s (bands at 110 k-points) to 15 s (bands at 280 k-points) on 4 vCPUs (Intel Xeon), summing to 41 s.", "BoltzTraP2, band interpolation and Boltzmann transport, 2 runs (2 atoms, 8 bands): 10 s (110 irreducible k-points) and 12 s (280 irreducible k-points) on 4 vCPUs (Intel Xeon).", "Together these used 4.2 vCPU-minutes."]}}